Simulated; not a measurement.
{"formula": "CuInBi", "space_group": "F-43m", "property": "plasma frequency and Fermi velocity", "method": {"name": "r²SCAN", "program": "The DFT code and BoltzTraP2 26.3.1", "known_error": "In our tests on 28 metals, its plasma frequencies missed the measured ones by 13% in the median and were mostly too high, most of all in the magnets Fe and FeSn, at 1.7 and 2.6 times the measured."}, "notes": ["BoltzTraP2 interpolated the bands from 624 irreducible k-points. The sums over the Fermi surface are at 300 K, without spin–orbit coupling. The plasma frequency is Drude's, unscreened. All electrons are taken to have one mean free path λ, which isn't calculated. Correlations that make electrons heavier are left out."], "structure": {"cell": {"a": 6.572}, "sites": [["Cu", "4a", 0, 0, 0], ["In", "4c", 0.25, 0.25, 0.25], ["Bi", "4d", 0.75, 0.75, 0.75]], "relaxed_in": "r²SCAN", "starting_structure": "a calculated one from the Alexandria database"}, "values": {"plasma_frequency_eV": 7.74, "rms_fermi_velocity_1e5_m_per_s": 11.2, "resistivity_times_mean_free_path_1e-16_ohm_m2": 9.66}, "ground_state": {"method": "r²SCAN", "program": "dft", "energy_above_hull_meV_per_atom": 141, "magnetic_order": "none"}, "notes_on_the_results": {"notes": ["On their own k-mesh, these sums have 0.43 states per eV and atom at the Fermi level."]}, "run_times": {"this_property": ["r²SCAN single point with band energies, 7 runs (3 atoms, 9×9×9 k-mesh): from 9 s (bands at 45 k-points) to 19 s (bands at 320 k-points) on 4 vCPUs (AMD EPYC), summing to 96 s.", "BoltzTraP2, band interpolation and Boltzmann transport, 4 runs (3 atoms, 3 bands): from 9 s (104 irreducible k-points) to 15 s (45 irreducible k-points) on 4 vCPUs (Intel Xeon), summing to 46 s.", "Together these used 9.5 vCPU-minutes."]}}